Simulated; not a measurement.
{"material": "amorphous SiO₂/largely crystalline HfO₂ with an oxide layer of La, at 3.6×10¹⁴ cations/cm²", "family": "thinner and thicker dipole layers between amorphous silica and largely crystalline hafnia", "design": {"dopant": "La", "codopant": null, "share": 50, "cations": 4}, "added_cations_1e14_per_cm2": {"La": 3.63}, "method": "Learned potentials made this structure. NEP89 quenched the two films, and PET-MAD relaxed them, and then, with every mass set to 25 u, melted the middle of the stack at 5000 K, held it at 3200 K for 4.5 ps, cooled it to 1400 K in 9 ps and then to 100 K, and relaxed it. r²SCAN at 500 eV (PAW, Γ point, dipole correction) then relaxed it for up to 12 steps, towards 0.12 eV/Å. Atoms tagged 0 stayed where the potentials put them, and those tagged 2 moved as one body. The undoped stacks' and crystalline oxides' values were calculated beforehand in the DFT code, with the same PAW files. A threshold shift is the vacuum step of a blank, which is the same stack with a layer of HfO₂, less this stack's. The blank's layer has as many cations as this one. What HSE06 adds to the blank is taken from a blank with eight. No cell was tested for whether bonds still join the silica to the hafnia.", "check_against_measurements": "At this dose the method failed its check. With La, Al and Y, mean shifts from the blank were 0.165 V off, where predicting no shift gives 0.166, though the three came out in the measured order. From the stack with no layer, which wasn't the check's zero, they were 0.05 V off. The measured values were interpolated or scaled from other doses, and the other elements and quantities are unchecked at this one. Measured with La alone, in other stacks: −55 mV for each 10¹⁴/cm² (Suarez-Segovia et al., IEEE Electron Device Letters), and −0.35 V from a cap of unknown dose (Sato et al., VLSI Symposium 2008).", "limits": "There is no silicon channel, gate metal or fixed charge, and the layer was put at the interface by hand. The potentials have no explicit long-range electrostatics. PET-MAD's energies favour large dipoles more than r²SCAN's do, so it probably exaggerates differences between layers. The slab's free faces can set its gap. The melt's height is fixed by an assumed volume for each oxide, which the added thickness mostly repeats.", "note": "This is one small glass. Its step scatters from glass to glass by 0.6 to 1.2 V, depending on the layer, so only the mean of many is a prediction. A state's shares are as the DFT code divides it among the atoms, and another division would give other shares.", "zero_of_the_shifts": "The blank only adds HfO₂ to HfO₂, which should shift nothing, yet its vacuum step lies 0.21 ± 0.05 V from that of the stack with no layer, for an unknown cause. So the zero of these shifts is unsure by about that much, and those from the blank were mostly more negative than the measured ones.", "threshold_shift_of_all_cells_V": {"mean": -0.358, "standard_error": 0.069, "cells": 128, "mean_from_the_stack_with_no_layer": -0.145}, "r2SCAN": {"vacuum_step_hafnia_less_silica_eV": -1.786, "slab_gap_eV": 4.015, "highest_filled_state_shares": {"O": 0.93, "Si": 0.02, "Hf": 0.01, "La": 0.03}, "lowest_empty_state_shares": {"O": 0.39, "Si": 0.0, "Hf": 0.61, "La": 0.0}, "threshold_shift_V": -0.083, "largest_force_left_eV_per_angstrom": 0.12, "dopants": {"La": {"effective_coordination_number": 4.91, "oxygen_bond_angstrom": 2.381, "share_of_its_oxygens_on_Si": 0.41, "share_of_its_oxygens_on_Hf": 0.65}}, "Si_O_Si_bridges": 44, "oxygens_on_one_Si": 8, "O_O_bonds": 0}, "structure_from_the_learned_potentials": {"cell_angstrom": [10.5, 10.5, 28.0], "elements": "O O O O Si O O Si Si Si O O Si O O O O Si Si O O O O O Si Si O Si O O O O O Si Si Si O Si Si Si Si O O O O O O Si O O O O O O O O O O Si Si Si O O Si O O Si O O O Si O O O Hf O O Hf O O O Hf O O Hf O Hf Hf O O O O Hf Hf Hf O O O Hf Hf O O O O O O O Hf Hf Hf Hf O O Hf Hf O O O O Hf O O Hf Hf O Hf O Hf O O O Hf O O O O O O Hf O O O O O O O O La La O O La La O", "tags": "0100101111100111011011101001101010000000011100100110101000010000011011102121121212222122211211122112222222111111122211111211211212121212222212111111111111", "positions_angstrom": [[6.782, 2.084, 7.419], [5.296, 1.344, 14.948], [2.41, 1.189, 8.216], [6.141, 0.869, 5.179], [0.977, 6.257, 12.039], [6.708, 7.78, 6.447], [6.71, 7.446, 10.089], [0.042, 0.883, 11.401], [10.197, 5.216, 9.707], [5.632, 6.517, 10.842], [3.887, 9.587, 14.335], [4.824, 8.987, 5.3], [7.979, 6.825, 6.866], [5.629, 10.499, 12.509], [4.083, 3.722, 10.031], [0.886, 6.068, 10.409], [10.348, 5.186, 8.101], [2.531, 0.388, 9.651], [8.274, 7.417, 9.751], [9.706, 1.882, 7.821], [1.474, 1.006, 10.684], [8.241, 8.714, 13.149], [8.805, 5.951, 10.178], [5.014, 4.557, 7.616], [5.244, 10.4, 14.127], [10.426, 5.354, 6.485], [1.465, 5.712, 6.034], [10.021, 3.677, 12.126], [2.174, 9.36, 9.231], [2.702, 5.34, 8.311], [10.075, 3.792, 10.471], [10.083, 3.88, 5.929], [10.41, 2.123, 12.42], [9.359, 0.531, 8.656], [7.016, 2.098, 5.806], [4.957, 0.007, 5.907], [5.346, 5.989, 5.357], [6.513, 0.741, 8.276], [1.21, 9.049, 7.939], [5.143, 7.518, 5.967], [9.977, 2.309, 6.275], [9.013, 8.575, 10.579], [10.408, 9.998, 12.24], [0.616, 4.776, 12.678], [9.336, 6.486, 5.99], [7.905, 10.429, 8.294], [3.898, 0.439, 10.497], [2.366, 6.455, 7.184], [0.948, 1.643, 5.94], [4.497, 6.275, 9.734], [6.248, 0.945, 9.863], [7.331, 5.355, 7.055], [10.259, 7.277, 12.472], [8.602, 1.874, 5.466], [5.364, 2.378, 11.82], [1.222, 7.476, 7.73], [6.362, 3.542, 5.406], [3.753, 7.246, 6.83], [2.174, 0.802, 6.62], [4.9, 3.873, 11.451], [5.979, 4.816, 6.336], [10.334, 9.829, 8.215], [5.356, 10.391, 7.505], [4.13, 4.898, 8.932], [1.809, 9.721, 6.592], [2.338, 6.884, 12.506], [5.293, 0.888, 11.176], [3.577, 0.885, 5.8], [9.426, 0.893, 10.224], [6.15, 4.929, 11.121], [9.499, 8.664, 12.135], [8.545, 7.534, 8.185], [7.66, 5.612, 20.994], [7.711, 1.873, 17.0], [2.408, 6.732, 21.291], [4.291, 4.541, 17.129], [7.48, 7.377, 16.948], [9.41, 1.48, 21.292], [5.728, 5.647, 15.12], [7.658, 8.139, 20.802], [5.942, 4.449, 18.978], [4.158, 4.148, 22.391], [4.15, 2.891, 20.808], [5.909, 8.104, 22.754], [2.408, 1.483, 21.292], [5.896, 7.314, 19.038], [5.91, 6.73, 21.286], [4.158, 9.397, 22.389], [2.411, 5.298, 22.821], [2.42, 4.196, 18.871], [9.642, 9.413, 18.608], [0.656, 8.138, 20.805], [7.8, 8.284, 18.705], [2.583, 0.623, 17.57], [4.265, 3.265, 18.741], [5.912, 5.296, 22.815], [0.657, 2.889, 20.81], [0.894, 4.177, 16.907], [5.9, 0.786, 16.95], [5.91, 1.48, 21.291], [9.41, 2.853, 22.763], [2.406, 8.105, 22.76], [5.909, 0.044, 22.818], [2.41, 0.046, 22.819], [4.158, 0.366, 20.999], [7.658, 2.888, 20.807], [9.445, 4.16, 18.699], [5.926, 5.833, 17.193], [7.629, 3.238, 18.621], [0.638, 3.082, 18.612], [4.012, 8.254, 18.636], [5.46, 7.084, 12.325], [8.621, 3.996, 12.832], [0.659, 9.394, 22.39], [7.66, 9.393, 22.388], [9.41, 0.043, 22.819], [7.432, 4.52, 16.979], [4.471, 10.0, 17.689], [2.142, 9.377, 18.41], [9.224, 0.511, 17.44], [9.363, 6.944, 19.113], [7.66, 0.364, 21.001], [2.413, 5.575, 17.208], [8.11, 8.6, 15.149], [9.408, 8.102, 22.757], [0.629, 8.034, 18.706], [2.489, 1.663, 19.184], [7.661, 4.146, 22.387], [9.424, 9.826, 15.831], [9.408, 5.296, 22.817], [4.033, 1.989, 17.061], [0.66, 4.145, 22.394], [2.442, 6.937, 19.163], [5.908, 2.856, 22.759], [6.379, 9.678, 15.139], [0.66, 0.362, 21.0], [0.661, 5.61, 21.001], [2.408, 2.855, 22.764], [9.411, 6.729, 21.288], [4.15, 8.14, 20.805], [0.698, 1.35, 17.239], [4.158, 5.614, 21.0], [2.722, 5.413, 15.254], [4.083, 7.108, 17.051], [0.868, 6.974, 17.057], [4.186, 4.447, 12.752], [8.757, 6.718, 14.839], [7.404, 5.76, 13.297], [4.202, 3.691, 14.883], [5.887, 1.808, 18.947], [9.367, 1.697, 19.152], [9.502, 5.534, 16.659], [3.809, 7.227, 14.073], [7.293, 10.004, 17.818]]}, "structure_after_r2SCAN": {"cell_angstrom": [10.5, 10.5, 28.0], "elements": "O O O O Si O O Si Si Si O O Si O O O O Si Si O O O O O Si Si O Si O O O O O Si Si Si O Si Si Si Si O O O O O O Si O O O O O O O O O O Si Si Si O O Si O O Si O O O Si O O O Hf O O Hf O O O Hf O O Hf O Hf Hf O O O O Hf Hf Hf O O O Hf Hf O O O O O O O Hf Hf Hf Hf O O Hf Hf O O O O Hf O O Hf Hf O Hf O Hf O O O Hf O O O O O O Hf O O O O O O O O La La O O La La O", "tags": "0100101111100111011011101001101010000000011100100110101000010000011011102121121212222122211211122112222222111111122211111211211212121212222212111111111111", "positions_angstrom": [[6.782, 2.084, 7.419], [5.593, 1.226, 14.813], [2.41, 1.189, 8.216], [6.141, 0.869, 5.179], [1.073, 6.245, 11.993], [6.708, 7.78, 6.447], [6.748, 7.395, 10.07], [0.073, 0.872, 11.389], [10.25, 5.201, 9.703], [5.656, 6.483, 10.818], [4.003, 9.555, 14.327], [4.824, 8.987, 5.3], [7.979, 6.825, 6.866], [5.714, 10.421, 12.414], [4.084, 3.692, 9.999], [0.966, 6.034, 10.371], [10.348, 5.186, 8.101], [2.552, 0.368, 9.634], [8.311, 7.402, 9.746], [9.706, 1.882, 7.821], [1.499, 0.978, 10.671], [8.282, 8.58, 13.08], [8.868, 5.95, 10.207], [5.014, 4.557, 7.616], [5.394, 10.282, 14.037], [10.426, 5.354, 6.485], [1.465, 5.712, 6.034], [10.11, 3.651, 12.097], [2.191, 9.343, 9.219], [2.702, 5.34, 8.311], [10.142, 3.769, 10.449], [10.083, 3.88, 5.929], [10.517, 2.111, 12.422], [9.359, 0.531, 8.656], [7.016, 2.098, 5.806], [4.957, 0.007, 5.907], [5.346, 5.989, 5.357], [6.513, 0.741, 8.276], [1.21, 9.049, 7.939], [5.143, 7.518, 5.967], [9.977, 2.309, 6.275], [9.051, 8.579, 10.539], [10.422, 9.997, 12.238], [0.675, 4.778, 12.646], [9.336, 6.486, 5.99], [7.905, 10.429, 8.294], [3.924, 0.414, 10.469], [2.366, 6.455, 7.184], [0.948, 1.643, 5.94], [4.496, 6.269, 9.738], [6.259, 1.005, 9.85], [7.331, 5.355, 7.055], [10.364, 7.283, 12.388], [8.602, 1.874, 5.466], [5.319, 2.347, 11.852], [1.222, 7.476, 7.73], [6.362, 3.542, 5.406], [3.753, 7.246, 6.83], [2.174, 0.802, 6.62], [4.908, 3.849, 11.406], [5.979, 4.816, 6.336], [10.334, 9.829, 8.215], [5.356, 10.391, 7.505], [4.13, 4.898, 8.932], [1.809, 9.721, 6.592], [2.43, 6.872, 12.464], [5.309, 0.87, 11.151], [3.577, 0.885, 5.8], [9.44, 0.899, 10.227], [6.17, 4.883, 11.055], [9.558, 8.643, 12.085], [8.545, 7.534, 8.185], [7.916, 5.384, 20.802], [7.972, 1.659, 16.83], [2.664, 6.503, 21.099], [4.541, 4.334, 16.968], [7.718, 7.156, 16.792], [9.666, 1.252, 21.1], [5.979, 5.503, 14.965], [7.914, 7.91, 20.61], [6.191, 4.211, 18.822], [4.414, 3.919, 22.199], [4.406, 2.663, 20.616], [6.165, 7.876, 22.562], [2.664, 1.254, 21.1], [6.143, 7.086, 18.858], [6.166, 6.502, 21.094], [4.414, 9.168, 22.197], [2.667, 5.069, 22.629], [2.673, 3.956, 18.717], [9.903, 9.181, 18.378], [0.911, 7.91, 20.613], [8.066, 8.066, 18.53], [2.845, 0.393, 17.342], [4.514, 3.029, 18.559], [6.168, 5.068, 22.623], [0.912, 2.66, 20.618], [1.16, 3.935, 16.735], [6.163, 0.576, 16.787], [6.166, 1.252, 21.099], [9.665, 2.624, 22.571], [2.662, 7.876, 22.568], [6.164, -0.184, 22.626], [2.666, -0.182, 22.627], [4.414, 0.137, 20.807], [7.914, 2.66, 20.615], [9.706, 3.925, 18.496], [6.171, 5.625, 17.028], [7.887, 3.024, 18.442], [0.897, 2.837, 18.421], [4.256, 8.047, 18.446], [5.539, 7.056, 12.299], [8.696, 3.926, 12.794], [0.914, 9.165, 22.198], [7.915, 9.164, 22.196], [9.666, -0.185, 22.627], [7.673, 4.311, 16.819], [4.738, 9.802, 17.565], [2.386, 9.125, 18.131], [9.498, 0.309, 17.238], [9.613, 6.724, 18.93], [7.915, 0.135, 20.809], [2.651, 5.339, 17.065], [8.28, 8.456, 15.091], [9.664, 7.873, 22.565], [0.878, 7.801, 18.51], [2.739, 1.4, 18.988], [7.916, 3.918, 22.196], [9.663, 9.67, 15.604], [9.664, 5.067, 22.625], [4.28, 1.776, 16.883], [0.915, 3.916, 22.202], [2.692, 6.711, 18.978], [6.164, 2.627, 22.567], [6.511, 9.494, 15.018], [0.915, 0.133, 20.808], [0.917, 5.382, 20.809], [2.664, 2.627, 22.572], [9.667, 6.501, 21.096], [4.406, 7.912, 20.613], [0.955, 1.133, 17.047], [4.414, 5.386, 20.808], [2.949, 5.212, 15.123], [4.325, 6.912, 16.864], [1.099, 6.727, 16.879], [4.182, 4.476, 12.67], [8.999, 6.618, 14.704], [7.615, 5.808, 13.106], [4.467, 3.514, 14.699], [6.148, 1.569, 18.774], [9.63, 1.462, 18.973], [9.753, 5.271, 16.401], [3.934, 7.109, 14.034], [7.574, 9.76, 17.576]]}, "run_times": ["melt and quench of 2 cells with the learned potential PET-MAD, 64 runs (154 atoms): 1,943 to 4,357 s each on 4 vCPUs (AMD EPYC, Intel Xeon).", "r²SCAN relaxation, 128 runs (154 atoms): 103 to 865 s each on 16 vCPUs (AMD EPYC, Intel Xeon).", "HSE06 single point, 4 runs (154 atoms): 361 to 417 s each on 16 vCPUs (AMD EPYC)."]}